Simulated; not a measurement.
{"formula": "In6Ga2Bi", "space_group": "C2/m", "property": "plasma frequency and Fermi velocity", "method": {"name": "r²SCAN", "program": "The DFT code and BoltzTraP2 26.3.1", "known_error": "In our tests on 28 metals, its plasma frequencies missed the measured ones by 13% in the median and were mostly too high, most of all in the magnets Fe and FeSn, at 1.7 and 2.6 times the measured."}, "notes": ["BoltzTraP2 interpolated the bands from 5545 irreducible k-points. The sums over the Fermi surface are at 300 K, without spin–orbit coupling. The plasma frequency is Drude's, unscreened. All electrons are taken to have one mean free path λ, which isn't calculated. Correlations that make electrons heavier are left out."], "structure": {"cell": {"a": 11.251, "b": 4.35, "c": 10.164, "beta": 110.48}, "sites": [["In", "4i", 0.1384, 0, 0.5217], ["In", "4i", 0.2478, 0, 0.884], ["In", "4i", 0.5046, 0, 0.2674], ["Ga", "4i", 0.2338, 0, 0.2937], ["Bi", "2a", 0, 0, 0]], "relaxed_in": "r²SCAN", "starting_structure": "a calculated one from the Alexandria database"}, "values": {"plasma_frequency_eV": 6.23, "rms_fermi_velocity_1e5_m_per_s": 9.48, "resistivity_times_mean_free_path_1e-16_ohm_m2": 12.6, "lowest_plasma_frequency_eV": 5.56, "highest_plasma_frequency_eV": 7.04, "resistivity_times_mean_free_path_along_best_axis_1e-16_ohm_m2": 10.3, "resistivity_times_mean_free_path_along_worst_axis_1e-16_ohm_m2": 15.2}, "ground_state": {"method": "r²SCAN", "program": "dft", "energy_above_hull_meV_per_atom": 95, "magnetic_order": "none"}, "notes_on_the_results": {"notes": ["The plasma frequency is 7.04 eV at 5° from a, 6.00 along b and 5.56 at 5° from the normal to the ab plane, with a root mean square of 6.23. On their own k-mesh, these sums have 0.43 states per eV and atom at the Fermi level.", "The resistivity times λ is 10.3 × 10⁻¹⁶ Ω m² at 5° from a, 13.2 along b and 15.2 at 5° from the normal to the ab plane, with a harmonic mean of 12.6."]}, "run_times": {"this_property": ["r²SCAN single point with band energies, 11 runs (9 atoms, 200 k-points): from 12 s (bands at 112 k-points) to 59 s (bands at 1,909 k-points) on 16 vCPUs (AMD EPYC), summing to 5.8 min.", "BoltzTraP2, band interpolation and Boltzmann transport, 4 runs (9 atoms, 8 bands): from 9 s (112 irreducible k-points) to 22 s (1,909 irreducible k-points) on 4 vCPUs (AMD EPYC), summing to 53 s.", "BoltzTraP2, band interpolation and Boltzmann transport (9 atoms, 8 bands, 5,545 irreducible k-points): 66 s on 32 vCPUs (AMD EPYC).", "Together these used 2.2 vCPU-hours."]}}